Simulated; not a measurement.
{"series": "Guests in Ti₃SiC₂, on the Si site", "what_changes": "the guest", "about": "These values are gathered from the members' own records, and the series may have further members that aren't given here. A pair of members is compared in the methods that have both. The methods disagree on it if two put it in opposite orders, each by more than any stated margin, and it's otherwise too close to tell if one is within that margin. Signs are counted likewise. A percentage is null where the mean size is within the margin. Agreement between methods doesn't show that they're right.", "quantities": [{"quantity": "the solution energy from the guest's element, with the replaced atom going to its own pure element, in eV", "methods_and_checks": ["Calculated in the DFT code at 0 K, at r²SCAN's structures, which began from a learned potential's search. The other methods are single points. These solution energies haven't been checked against measurements."], "members": [{"member": "Li", "r²SCAN": 1.33, "PBEsol": 1.72, "RPBE": 1.32, "optB86b-vdW": 1.53}, {"member": "Be", "r²SCAN": 1.15, "PBEsol": 1.49, "RPBE": 1.15, "optB86b-vdW": 1.3}, {"member": "Na", "r²SCAN": 2.75, "PBEsol": 3.14, "RPBE": 2.84, "optB86b-vdW": 2.92}, {"member": "Mg", "r²SCAN": 1.37, "PBEsol": 1.69, "RPBE": 1.37, "optB86b-vdW": 1.51}, {"member": "Al", "r²SCAN": 0.24, "PBEsol": 0.51, "RPBE": 0.27, "optB86b-vdW": 0.36}, {"member": "K", "r²SCAN": 4.53, "PBEsol": 4.72, "RPBE": 4.74, "optB86b-vdW": 4.45}, {"member": "Ca", "r²SCAN": 2.81, "PBEsol": 2.86, "RPBE": 2.84, "optB86b-vdW": 2.66}, {"member": "Sc", "r²SCAN": 1.42, "PBEsol": 1.65, "RPBE": 1.49, "optB86b-vdW": 1.47}, {"member": "V", "r²SCAN": 1.41, "PBEsol": 1.97, "RPBE": 1.56, "optB86b-vdW": 1.76}, {"member": "Cr", "r²SCAN": 1.76, "PBEsol": 2.47, "RPBE": 1.9, "optB86b-vdW": 2.22}, {"member": "Mn", "r²SCAN": 1.19, "PBEsol": 2.01, "RPBE": 1.4, "optB86b-vdW": 1.73}, {"member": "Fe", "r²SCAN": 1.41, "PBEsol": 1.86, "RPBE": 1.39, "optB86b-vdW": 1.63}, {"member": "Co", "r²SCAN": 1.21, "PBEsol": 1.58, "RPBE": 1.17, "optB86b-vdW": 1.39}, {"member": "Cu", "r²SCAN": 1.13, "PBEsol": 1.49, "RPBE": 1.1, "optB86b-vdW": 1.29}, {"member": "Zn", "r²SCAN": 0.62, "PBEsol": 0.93, "RPBE": 0.67, "optB86b-vdW": 0.75}, {"member": "Ga", "r²SCAN": -0.03, "PBEsol": 0.18, "RPBE": 0.05, "optB86b-vdW": 0.08}, {"member": "Ge", "r²SCAN": -0.12, "PBEsol": -0.08, "RPBE": -0.07, "optB86b-vdW": -0.13}, {"member": "Y", "r²SCAN": 2.12, "PBEsol": 2.18, "RPBE": 2.14, "optB86b-vdW": 2.03}, {"member": "Zr", "r²SCAN": 1.45, "PBEsol": 1.63, "RPBE": 1.49, "optB86b-vdW": 1.48}, {"member": "Nb", "r²SCAN": 1.49, "PBEsol": 1.85, "RPBE": 1.56, "optB86b-vdW": 1.65}, {"member": "Mo", "r²SCAN": 1.61, "PBEsol": 2.06, "RPBE": 1.68, "optB86b-vdW": 1.83}, {"member": "Ru", "r²SCAN": 0.72, "PBEsol": 1.43, "RPBE": 0.88, "optB86b-vdW": 1.18}, {"member": "Rh", "r²SCAN": 0.14, "PBEsol": 0.79, "RPBE": 0.29, "optB86b-vdW": 0.57}, {"member": "Pd", "r²SCAN": 0.39, "PBEsol": 0.79, "RPBE": 0.44, "optB86b-vdW": 0.63}, {"member": "Ag", "r²SCAN": 1.58, "PBEsol": 1.76, "RPBE": 1.53, "optB86b-vdW": 1.62}, {"member": "Cd", "r²SCAN": 1.35, "PBEsol": 1.55, "RPBE": 1.42, "optB86b-vdW": 1.43}, {"member": "In", "r²SCAN": 0.79, "PBEsol": 1.03, "RPBE": 0.99, "optB86b-vdW": 0.97}, {"member": "Sn", "r²SCAN": 0.42, "PBEsol": 0.56, "RPBE": 0.53, "optB86b-vdW": 0.53}, {"member": "Sb", "r²SCAN": 0.34, "PBEsol": 0.37, "RPBE": 0.43, "optB86b-vdW": 0.39}, {"member": "La", "r²SCAN": 2.81, "PBEsol": 2.87, "RPBE": 2.8, "optB86b-vdW": 2.75}, {"member": "Hf", "r²SCAN": 1.61, "PBEsol": 1.79, "RPBE": 1.65, "optB86b-vdW": 1.63}, {"member": "Ta", "r²SCAN": 1.74, "PBEsol": 2.1, "RPBE": 1.8, "optB86b-vdW": 1.91}, {"member": "W", "r²SCAN": 2.05, "PBEsol": 2.49, "RPBE": 2.11, "optB86b-vdW": 2.26}, {"member": "Re", "r²SCAN": 1.41, "PBEsol": 2.08, "RPBE": 1.6, "optB86b-vdW": 1.83}, {"member": "Os", "r²SCAN": 1.03, "PBEsol": 1.77, "RPBE": 1.23, "optB86b-vdW": 1.51}, {"member": "Ir", "r²SCAN": 0.16, "PBEsol": 0.88, "RPBE": 0.36, "optB86b-vdW": 0.65}, {"member": "Pt", "r²SCAN": -0.13, "PBEsol": 0.4, "RPBE": 0.0, "optB86b-vdW": 0.22}, {"member": "Au", "r²SCAN": 0.76, "PBEsol": 1.0, "RPBE": 0.76, "optB86b-vdW": 0.85}, {"member": "Bi", "r²SCAN": 1.25, "PBEsol": 1.24, "RPBE": 1.33, "optB86b-vdW": 1.24}], "agreement": {"margin": 0.05, "PBEsol against r²SCAN": {"on_each_member's_sign": {"agree": 37, "disagree": 1, "too_close_to_tell": 1}, "on_each_pair's_order": {"agree": 643, "disagree": 48, "too_close_to_tell": 50}, "mean_difference": 0.347, "mean_absolute_difference_as_percent_of_the_mean_size": 27.2, "mean_absolute_difference_in_changes_between_members_as_percent_of_their_mean_size": 25.8}, "RPBE against r²SCAN": {"on_each_member's_sign": {"agree": 37, "disagree": 0, "too_close_to_tell": 2}, "on_each_pair's_order": {"agree": 682, "disagree": 7, "too_close_to_tell": 52}, "mean_difference": 0.0754, "mean_absolute_difference_as_percent_of_the_mean_size": 6.5, "mean_absolute_difference_in_changes_between_members_as_percent_of_their_mean_size": 8.7}, "optB86b-vdW against r²SCAN": {"on_each_member's_sign": {"agree": 37, "disagree": 1, "too_close_to_tell": 1}, "on_each_pair's_order": {"agree": 653, "disagree": 34, "too_close_to_tell": 54}, "mean_difference": 0.175, "mean_absolute_difference_as_percent_of_the_mean_size": 15.3, "mean_absolute_difference_in_changes_between_members_as_percent_of_their_mean_size": 20.1}}}, {"quantity": "the migration barrier of the guest and a vacancy as a pair, along the easiest direction, in eV", "methods_and_checks": ["Calculated in the DFT code at 0 K, at r²SCAN's structures, which began from a learned potential's search. The other methods are single points. In compounds, activation energies were on average 51% off the measured ones, and 9 of 10 were too high. That misses our mark for the values."], "members": [{"member": "Li", "r²SCAN": 0.92, "PBEsol": 0.89, "RPBE": 0.84, "optB86b-vdW": 0.85}, {"member": "Be", "r²SCAN": 0.78, "PBEsol": 0.86, "RPBE": 0.77, "optB86b-vdW": 0.81}, {"member": "Na", "r²SCAN": 0.84, "PBEsol": 0.93, "RPBE": 0.82, "optB86b-vdW": 0.88}, {"member": "Mg", "r²SCAN": 1.18, "PBEsol": 1.11, "RPBE": 1.11, "optB86b-vdW": 1.08}, {"member": "Al", "r²SCAN": 1.03, "PBEsol": 1.06, "RPBE": 1.0, "optB86b-vdW": 0.99}, {"member": "Si (the host's own)", "r²SCAN": 0.63, "PBEsol": 0.76, "RPBE": 0.66, "optB86b-vdW": 0.71}, {"member": "K", "r²SCAN": 0.84, "PBEsol": 0.92, "RPBE": 0.82, "optB86b-vdW": 0.91}, {"member": "Ca", "r²SCAN": 0.87, "PBEsol": 0.99, "RPBE": 0.86, "optB86b-vdW": 0.94}, {"member": "Sc", "r²SCAN": 1.02, "PBEsol": 0.96, "RPBE": 0.89, "optB86b-vdW": 0.9}, {"member": "V", "r²SCAN": 1.08, "PBEsol": 0.9, "RPBE": 0.95, "optB86b-vdW": 0.89}, {"member": "Cr", "r²SCAN": 0.79, "PBEsol": 0.85, "RPBE": 0.75, "optB86b-vdW": 0.77}, {"member": "Mn", "r²SCAN": 0.75, "PBEsol": 0.87, "RPBE": 0.77, "optB86b-vdW": 0.79}, {"member": "Fe", "note": "Its own record lists a doubt.", "r²SCAN": 0.77, "PBEsol": 0.93, "RPBE": 0.81, "optB86b-vdW": 0.84}, {"member": "Co", "note": "Its own record lists a doubt.", "r²SCAN": 0.78, "PBEsol": 0.89, "RPBE": 0.8, "optB86b-vdW": 0.9}, {"member": "Cu", "r²SCAN": 0.74, "PBEsol": 0.87, "RPBE": 0.77, "optB86b-vdW": 0.81}, {"member": "Zn", "r²SCAN": 0.81, "PBEsol": 0.86, "RPBE": 0.78, "optB86b-vdW": 0.8}, {"member": "Ga", "r²SCAN": 0.86, "PBEsol": 0.9, "RPBE": 0.86, "optB86b-vdW": 0.88}, {"member": "Ge", "r²SCAN": 0.67, "PBEsol": 0.77, "RPBE": 0.69, "optB86b-vdW": 0.74}, {"member": "Y", "r²SCAN": 1.0, "PBEsol": 0.93, "RPBE": 0.91, "optB86b-vdW": 0.94}, {"member": "Zr", "r²SCAN": 1.08, "PBEsol": 1.01, "RPBE": 0.98, "optB86b-vdW": 0.99}, {"member": "Nb", "r²SCAN": 1.14, "PBEsol": 0.99, "RPBE": 1.02, "optB86b-vdW": 0.99}, {"member": "Mo", "r²SCAN": 1.09, "PBEsol": 0.89, "RPBE": 0.95, "optB86b-vdW": 0.9}, {"member": "Ru", "note": "Its own record lists a doubt.", "r²SCAN": 0.76, "PBEsol": 0.76, "RPBE": 0.74, "optB86b-vdW": 0.73}, {"member": "Rh", "note": "Its own record lists a doubt.", "r²SCAN": 0.74, "PBEsol": 0.8, "RPBE": 0.75, "optB86b-vdW": 0.75}, {"member": "Pd", "r²SCAN": 0.7, "PBEsol": 0.79, "RPBE": 0.71, "optB86b-vdW": 0.71}, {"member": "Ag", "r²SCAN": 0.64, "PBEsol": 0.72, "RPBE": 0.7, "optB86b-vdW": 0.68}, {"member": "Cd", "r²SCAN": 0.8, "PBEsol": 0.8, "RPBE": 0.76, "optB86b-vdW": 0.77}, {"member": "In", "r²SCAN": 0.91, "PBEsol": 0.93, "RPBE": 0.88, "optB86b-vdW": 0.9}, {"member": "Sn", "r²SCAN": 0.8, "PBEsol": 0.89, "RPBE": 0.81, "optB86b-vdW": 0.85}, {"member": "Sb", "r²SCAN": 0.7, "PBEsol": 0.83, "RPBE": 0.72, "optB86b-vdW": 0.78}, {"member": "La", "r²SCAN": 0.55, "PBEsol": 0.69, "RPBE": 0.62, "optB86b-vdW": 0.71}, {"member": "Hf", "r²SCAN": 1.1, "PBEsol": 1.0, "RPBE": 1.0, "optB86b-vdW": 0.97}, {"member": "Ta", "note": "Its own record lists a doubt.", "r²SCAN": 1.23, "PBEsol": 1.1, "RPBE": 1.17, "optB86b-vdW": 1.05}, {"member": "W", "r²SCAN": 1.26, "PBEsol": 0.99, "RPBE": 1.08, "optB86b-vdW": 0.99}, {"member": "Re", "r²SCAN": 1.12, "PBEsol": 0.86, "RPBE": 0.95, "optB86b-vdW": 0.85}, {"member": "Os", "r²SCAN": 0.86, "PBEsol": 0.84, "RPBE": 0.77, "optB86b-vdW": 0.8}, {"member": "Ir", "note": "Its own record lists a doubt.", "r²SCAN": 0.7, "PBEsol": 0.75, "RPBE": 0.68, "optB86b-vdW": 0.73}, {"member": "Pt", "r²SCAN": 0.62, "PBEsol": 0.71, "RPBE": 0.64, "optB86b-vdW": 0.67}, {"member": "Au", "r²SCAN": 0.52, "PBEsol": 0.66, "RPBE": 0.57, "optB86b-vdW": 0.59}, {"member": "Bi", "r²SCAN": 0.74, "PBEsol": 0.84, "RPBE": 0.73, "optB86b-vdW": 0.8}], "agreement": {"margin": 0.05, "PBEsol against r²SCAN": {"on_each_member's_sign": {"agree": 40, "disagree": 0}, "on_each_pair's_order": {"agree": 491, "disagree": 21, "too_close_to_tell": 268}, "mean_difference": 0.017, "mean_absolute_difference_as_percent_of_the_mean_size": 11.3, "mean_absolute_difference_in_changes_between_members_as_percent_of_their_mean_size": 58.0}, "RPBE against r²SCAN": {"on_each_member's_sign": {"agree": 40, "disagree": 0}, "on_each_pair's_order": {"agree": 576, "disagree": 0, "too_close_to_tell": 204}, "mean_difference": -0.0333, "mean_absolute_difference_as_percent_of_the_mean_size": 6.2, "mean_absolute_difference_in_changes_between_members_as_percent_of_their_mean_size": 33.4}, "optB86b-vdW against r²SCAN": {"on_each_member's_sign": {"agree": 40, "disagree": 0}, "on_each_pair's_order": {"agree": 513, "disagree": 8, "too_close_to_tell": 259}, "mean_difference": -0.0195, "mean_absolute_difference_as_percent_of_the_mean_size": 9.5, "mean_absolute_difference_in_changes_between_members_as_percent_of_their_mean_size": 53.2}}}, {"quantity": "the activation energy at a fixed concentration of vacancies, in eV", "methods_and_checks": ["Calculated in the DFT code at 0 K, at r²SCAN's structures, which began from a learned potential's search. The other methods are single points. In compounds, activation energies were on average 51% off the measured ones, and 9 of 10 were too high. That misses our mark for the values."], "members": [{"member": "Li", "r²SCAN": 0.96, "PBEsol": 0.91, "RPBE": 0.86, "optB86b-vdW": 0.9}, {"member": "Be", "r²SCAN": 0.79, "PBEsol": 0.86, "RPBE": 0.77, "optB86b-vdW": 0.84}, {"member": "Na", "r²SCAN": 0.91, "PBEsol": 0.97, "RPBE": 0.87, "optB86b-vdW": 0.94}, {"member": "Mg", "r²SCAN": 1.23, "PBEsol": 1.13, "RPBE": 1.13, "optB86b-vdW": 1.13}, {"member": "Al", "r²SCAN": 1.06, "PBEsol": 1.07, "RPBE": 1.01, "optB86b-vdW": 1.02}, {"member": "K", "r²SCAN": 0.92, "PBEsol": 0.97, "RPBE": 0.87, "optB86b-vdW": 0.95}, {"member": "Ca", "r²SCAN": 0.97, "PBEsol": 1.06, "RPBE": 0.94, "optB86b-vdW": 1.02}, {"member": "Sc", "r²SCAN": 1.1, "PBEsol": 1.03, "RPBE": 0.95, "optB86b-vdW": 0.99}, {"member": "V", "r²SCAN": 1.11, "PBEsol": 0.91, "RPBE": 0.97, "optB86b-vdW": 0.93}, {"member": "Cr", "r²SCAN": 0.83, "PBEsol": 0.83, "RPBE": 0.76, "optB86b-vdW": 0.79}, {"member": "Mn", "r²SCAN": 0.79, "PBEsol": 0.87, "RPBE": 0.78, "optB86b-vdW": 0.82}, {"member": "Fe", "note": "Its own record lists a doubt.", "r²SCAN": 0.79, "PBEsol": 0.91, "RPBE": 0.81, "optB86b-vdW": 0.85}, {"member": "Co", "note": "Its own record lists a doubt.", "r²SCAN": 0.68, "PBEsol": 0.72, "RPBE": 0.68, "optB86b-vdW": 0.73}, {"member": "Cu", "r²SCAN": 0.76, "PBEsol": 0.86, "RPBE": 0.78, "optB86b-vdW": 0.83}, {"member": "Zn", "r²SCAN": 0.84, "PBEsol": 0.86, "RPBE": 0.8, "optB86b-vdW": 0.83}, {"member": "Ga", "r²SCAN": 0.89, "PBEsol": 0.91, "RPBE": 0.87, "optB86b-vdW": 0.9}, {"member": "Ge", "r²SCAN": 0.66, "PBEsol": 0.76, "RPBE": 0.68, "optB86b-vdW": 0.73}, {"member": "Y", "r²SCAN": 1.1, "PBEsol": 1.01, "RPBE": 0.99, "optB86b-vdW": 1.02}, {"member": "Zr", "r²SCAN": 1.15, "PBEsol": 1.06, "RPBE": 1.04, "optB86b-vdW": 1.07}, {"member": "Nb", "r²SCAN": 1.19, "PBEsol": 1.02, "RPBE": 1.05, "optB86b-vdW": 1.04}, {"member": "Mo", "r²SCAN": 1.11, "PBEsol": 0.86, "RPBE": 0.95, "optB86b-vdW": 0.88}, {"member": "Ru", "note": "Its own record lists a doubt.", "r²SCAN": 0.75, "PBEsol": 0.7, "RPBE": 0.72, "optB86b-vdW": 0.7}, {"member": "Rh", "note": "Its own record lists a doubt.", "r²SCAN": 0.78, "PBEsol": 0.77, "RPBE": 0.76, "optB86b-vdW": 0.77}, {"member": "Pd", "r²SCAN": 0.73, "PBEsol": 0.79, "RPBE": 0.73, "optB86b-vdW": 0.74}, {"member": "Ag", "r²SCAN": 0.67, "PBEsol": 0.72, "RPBE": 0.71, "optB86b-vdW": 0.71}, {"member": "Cd", "r²SCAN": 0.84, "PBEsol": 0.81, "RPBE": 0.78, "optB86b-vdW": 0.8}, {"member": "In", "r²SCAN": 0.94, "PBEsol": 0.94, "RPBE": 0.9, "optB86b-vdW": 0.93}, {"member": "Sn", "r²SCAN": 0.8, "PBEsol": 0.87, "RPBE": 0.8, "optB86b-vdW": 0.83}, {"member": "Sb", "r²SCAN": 0.61, "PBEsol": 0.72, "RPBE": 0.62, "optB86b-vdW": 0.67}, {"member": "La", "r²SCAN": 0.6, "PBEsol": 0.72, "RPBE": 0.69, "optB86b-vdW": 0.76}, {"member": "Hf", "r²SCAN": 1.17, "PBEsol": 1.05, "RPBE": 1.05, "optB86b-vdW": 1.04}, {"member": "Ta", "note": "Its own record lists a doubt.", "r²SCAN": 1.25, "PBEsol": 1.03, "RPBE": 1.09, "optB86b-vdW": 1.03}, {"member": "W", "r²SCAN": 1.27, "PBEsol": 0.97, "RPBE": 1.08, "optB86b-vdW": 0.98}, {"member": "Re", "r²SCAN": 1.13, "PBEsol": 0.79, "RPBE": 0.94, "optB86b-vdW": 0.79}, {"member": "Os", "r²SCAN": 0.81, "PBEsol": 0.73, "RPBE": 0.72, "optB86b-vdW": 0.7}, {"member": "Ir", "note": "Its own record lists a doubt.", "r²SCAN": 0.63, "PBEsol": 0.66, "RPBE": 0.64, "optB86b-vdW": 0.65}, {"member": "Pt", "r²SCAN": 0.58, "PBEsol": 0.69, "RPBE": 0.63, "optB86b-vdW": 0.67}, {"member": "Au", "r²SCAN": 0.55, "PBEsol": 0.66, "RPBE": 0.58, "optB86b-vdW": 0.62}, {"member": "Bi", "r²SCAN": 0.63, "PBEsol": 0.71, "RPBE": 0.62, "optB86b-vdW": 0.67}], "agreement": {"margin": 0.05, "PBEsol against r²SCAN": {"on_each_member's_sign": {"agree": 39, "disagree": 0}, "on_each_pair's_order": {"agree": 497, "disagree": 27, "too_close_to_tell": 217}, "mean_difference": -0.0172, "mean_absolute_difference_as_percent_of_the_mean_size": 10.6, "mean_absolute_difference_in_changes_between_members_as_percent_of_their_mean_size": 54.7}, "RPBE against r²SCAN": {"on_each_member's_sign": {"agree": 39, "disagree": 0}, "on_each_pair's_order": {"agree": 576, "disagree": 1, "too_close_to_tell": 164}, "mean_difference": -0.0503, "mean_absolute_difference_as_percent_of_the_mean_size": 7.3, "mean_absolute_difference_in_changes_between_members_as_percent_of_their_mean_size": 33.1}, "optB86b-vdW against r²SCAN": {"on_each_member's_sign": {"agree": 39, "disagree": 0}, "on_each_pair's_order": {"agree": 518, "disagree": 17, "too_close_to_tell": 206}, "mean_difference": -0.0336, "mean_absolute_difference_as_percent_of_the_mean_size": 9.4, "mean_absolute_difference_in_changes_between_members_as_percent_of_their_mean_size": 49.1}}}, {"quantity": "the binding energy of the lowest pair of the guest and a vacancy, positive where they attract, in eV", "methods_and_checks": ["Calculated in the DFT code at 0 K, at r²SCAN's structures, which began from a learned potential's search. The other methods are single points. In compounds, activation energies were on average 51% off the measured ones, and 9 of 10 were too high. That misses our mark for the values."], "members": [{"member": "Li", "r²SCAN": -0.04, "PBEsol": -0.01, "RPBE": -0.02, "optB86b-vdW": -0.04}, {"member": "Be", "r²SCAN": -0.02, "PBEsol": 0.0, "RPBE": -0.01, "optB86b-vdW": -0.02}, {"member": "Na", "r²SCAN": -0.08, "PBEsol": -0.04, "RPBE": -0.05, "optB86b-vdW": -0.06}, {"member": "Mg", "r²SCAN": -0.04, "PBEsol": -0.02, "RPBE": -0.03, "optB86b-vdW": -0.04}, {"member": "Al", "r²SCAN": -0.02, "PBEsol": -0.01, "RPBE": -0.01, "optB86b-vdW": -0.03}, {"member": "K", "r²SCAN": -0.07, "PBEsol": -0.05, "RPBE": -0.05, "optB86b-vdW": -0.04}, {"member": "Ca", "r²SCAN": -0.1, "PBEsol": -0.08, "RPBE": -0.08, "optB86b-vdW": -0.08}, {"member": "Sc", "r²SCAN": -0.08, "PBEsol": -0.07, "RPBE": -0.06, "optB86b-vdW": -0.09}, {"member": "V", "r²SCAN": -0.03, "PBEsol": -0.02, "RPBE": -0.02, "optB86b-vdW": -0.04}, {"member": "Cr", "r²SCAN": -0.04, "PBEsol": 0.02, "RPBE": -0.01, "optB86b-vdW": -0.02}, {"member": "Mn", "r²SCAN": -0.04, "PBEsol": 0.01, "RPBE": -0.02, "optB86b-vdW": -0.03}, {"member": "Fe", "note": "Its own record lists a doubt.", "r²SCAN": -0.02, "PBEsol": 0.02, "RPBE": 0.0, "optB86b-vdW": -0.01}, {"member": "Co", "note": "Its own record lists a doubt.", "r²SCAN": 0.1, "PBEsol": 0.18, "RPBE": 0.12, "optB86b-vdW": 0.17}, {"member": "Cu", "r²SCAN": -0.02, "PBEsol": 0.01, "RPBE": -0.01, "optB86b-vdW": -0.02}, {"member": "Zn", "r²SCAN": -0.03, "PBEsol": -0.01, "RPBE": -0.02, "optB86b-vdW": -0.03}, {"member": "Ga", "r²SCAN": -0.02, "PBEsol": -0.01, "RPBE": -0.01, "optB86b-vdW": -0.02}, {"member": "Ge", "r²SCAN": 0.01, "PBEsol": 0.01, "RPBE": 0.01, "optB86b-vdW": 0.01}, {"member": "Y", "r²SCAN": -0.1, "PBEsol": -0.07, "RPBE": -0.08, "optB86b-vdW": -0.07}, {"member": "Zr", "r²SCAN": -0.07, "PBEsol": -0.05, "RPBE": -0.06, "optB86b-vdW": -0.07}, {"member": "Nb", "r²SCAN": -0.04, "PBEsol": -0.02, "RPBE": -0.03, "optB86b-vdW": -0.05}, {"member": "Mo", "r²SCAN": -0.02, "PBEsol": 0.03, "RPBE": -0.01, "optB86b-vdW": 0.01}, {"member": "Ru", "note": "Its own record lists a doubt.", "r²SCAN": 0.01, "PBEsol": 0.06, "RPBE": 0.03, "optB86b-vdW": 0.03}, {"member": "Rh", "note": "Its own record lists a doubt.", "r²SCAN": -0.04, "PBEsol": 0.03, "RPBE": -0.01, "optB86b-vdW": -0.01}, {"member": "Pd", "r²SCAN": -0.03, "PBEsol": 0.01, "RPBE": -0.02, "optB86b-vdW": -0.03}, {"member": "Ag", "r²SCAN": -0.03, "PBEsol": 0.0, "RPBE": -0.01, "optB86b-vdW": -0.03}, {"member": "Cd", "r²SCAN": -0.04, "PBEsol": -0.01, "RPBE": -0.02, "optB86b-vdW": -0.03}, {"member": "In", "r²SCAN": -0.04, "PBEsol": -0.01, "RPBE": -0.02, "optB86b-vdW": -0.03}, {"member": "Sn", "r²SCAN": 0.0, "PBEsol": 0.02, "RPBE": 0.01, "optB86b-vdW": 0.02}, {"member": "Sb", "r²SCAN": 0.09, "PBEsol": 0.11, "RPBE": 0.09, "optB86b-vdW": 0.11}, {"member": "La", "r²SCAN": -0.05, "PBEsol": -0.03, "RPBE": -0.07, "optB86b-vdW": -0.05}, {"member": "Hf", "r²SCAN": -0.07, "PBEsol": -0.05, "RPBE": -0.05, "optB86b-vdW": -0.07}, {"member": "Ta", "note": "Its own record lists a doubt.", "r²SCAN": -0.02, "PBEsol": 0.07, "RPBE": 0.08, "optB86b-vdW": 0.02}, {"member": "W", "r²SCAN": -0.01, "PBEsol": 0.02, "RPBE": 0.0, "optB86b-vdW": 0.01}, {"member": "Re", "r²SCAN": -0.01, "PBEsol": 0.07, "RPBE": 0.01, "optB86b-vdW": 0.06}, {"member": "Os", "r²SCAN": 0.04, "PBEsol": 0.1, "RPBE": 0.05, "optB86b-vdW": 0.1}, {"member": "Ir", "note": "Its own record lists a doubt.", "r²SCAN": 0.07, "PBEsol": 0.09, "RPBE": 0.04, "optB86b-vdW": 0.08}, {"member": "Pt", "r²SCAN": 0.04, "PBEsol": 0.02, "RPBE": 0.01, "optB86b-vdW": -0.01}, {"member": "Au", "r²SCAN": -0.02, "PBEsol": 0.0, "RPBE": -0.01, "optB86b-vdW": -0.02}, {"member": "Bi", "r²SCAN": 0.11, "PBEsol": 0.13, "RPBE": 0.11, "optB86b-vdW": 0.13}], "agreement": {"margin": 0.05, "PBEsol against r²SCAN": {"on_each_member's_sign": {"agree": 7, "disagree": 0, "too_close_to_tell": 32}, "on_each_pair's_order": {"agree": 246, "disagree": 0, "too_close_to_tell": 495}, "mean_difference": 0.0313, "mean_absolute_difference_as_percent_of_the_mean_size": null, "mean_absolute_difference_in_changes_between_members_as_percent_of_their_mean_size": 46.3}, "RPBE against r²SCAN": {"on_each_member's_sign": {"agree": 7, "disagree": 0, "too_close_to_tell": 32}, "on_each_pair's_order": {"agree": 224, "disagree": 1, "too_close_to_tell": 516}, "mean_difference": 0.0138, "mean_absolute_difference_as_percent_of_the_mean_size": null, "mean_absolute_difference_in_changes_between_members_as_percent_of_their_mean_size": 32.6}, "optB86b-vdW against r²SCAN": {"on_each_member's_sign": {"agree": 10, "disagree": 0, "too_close_to_tell": 29}, "on_each_pair's_order": {"agree": 223, "disagree": 0, "too_close_to_tell": 518}, "mean_difference": 0.0123, "mean_absolute_difference_as_percent_of_the_mean_size": null, "mean_absolute_difference_in_changes_between_members_as_percent_of_their_mean_size": 44.8}}}]}